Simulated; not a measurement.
{"formula": "Ca2Au6Al3", "space_group": "R-3c", "property": "relaxed structure and formation energy", "method": {"name": "r²SCAN", "program": "our DFT code", "known_error": "On alloys and other crystals with few anions or none in our tests, it missed measured formation enthalpies by 0.05 eV per atom and volumes by 1.5% on average. Its competing phases and elements may have used any of our builds. Put on one zero, their energies agreed within 0.13 meV per atom in nine of ten, but about one magnetic run in fifty ended in another state."}, "notes": ["A learned potential took the relaxation's first steps, and DFT finished it. No distortion of lower symmetry was looked for, except any that an order of spins or orbitals brings, so the crystal may be unstable against one.", "The values with spin–orbit coupling rest on a further run, with no atom moved. All the others leave it out. In our tests on six compounds, our DFT code and VASP differed by 0.01 eV per atom on average in the coupling's effect on the formation energy.", "The hull is built from a list of measured and predicted phases of these elements, in the same method. Most of those were relaxed by a learned potential and then loosely by DFT, which in a few left the potential's cell as it was.", "In our tests the cohesive energies of 22 transition metals missed by 0.4 eV per atom on average, and a compound carries its elements' errors in proportion.", "The states at the Fermi level are averaged over about 0.1 eV.", "The formation energy is relative to fcc Ca, fcc Au and fcc Al.", "Our list of phases has no other structure of this formula, so none was compared."], "values": {"formation_energy_eV_per_atom": -0.684, "energy_above_hull_meV_per_atom": 0, "cohesive_energy_eV_per_atom": 3.91, "band_gap_eV": 0.0, "states_at_fermi_level_per_eV_per_atom": 0.36, "unenhanced_sommerfeld_coefficient_mJ_per_K2_per_mol_of_atoms": 0.86, "density_g_per_cm3": 10.31, "volume_Å3_per_atom": 19.66, "magnetic_order": "none", "formation_energy_with_spin_orbit_eV_per_atom": -0.705, "band_gap_with_spin_orbit_eV": 0.0, "states_at_fermi_level_with_spin_orbit_per_eV_per_atom": 0.35, "dimensions_of_bonding": 3, "is_polar": false, "nearest_neighbours_Å": {"Au–Al": 2.57, "Ca–Au": 3.18}, "neighbours": {"Ca": "12 Au at 3.18 to 3.59 Å, 3 Al at 3.44 Å and 1 Ca at 3.87 Å", "Au": "3 Al (1 at 2.57, 1 at 2.58 and 1 at 2.74 Å), 4 Au (2 at 2.86, 1 at 2.91 and 1 at 2.94 Å) and 4 Ca at 3.18 to 3.59 Å", "Al": "6 Au (2 at 2.57, 2 at 2.58 and 2 at 2.74 Å), 2 Al at 2.87 Å and 2 Ca at 3.44 Å"}, "lowest_mixture_of_other_formulas": [{"formula": "CaAu3Al2", "space_group": "Pnma", "share_of_atoms": 0.491, "formation_energy_eV_per_atom": -0.656, "structure_is_by_analogy": true}, {"formula": "Ca3Au8Al3", "space_group": "C2/m", "share_of_atoms": 0.382, "formation_energy_eV_per_atom": -0.697, "structure_is_from": "Alexandria"}, {"formula": "Ca2Au9Al3", "space_group": "C2/c", "share_of_atoms": 0.127, "formation_energy_eV_per_atom": -0.598, "structure_is_from": "Alexandria"}], "energy_above_that_mixture_meV_per_atom": -19}, "structure": {"cell": {"a": 8.273, "c": 21.89}, "sites": [["Ca", "12c", 0, 0, 0.0884], ["Au", "36f", 0.0191, 0.3726, 0.3497], ["Al", "18e", 0.2002, 0, 0.25]], "relaxed_in": "r²SCAN", "before_relaxation": {"source": "a calculated one from the Open Quantum Materials Database", "space_group": "R-3c", "cell": {"a": 8.369, "c": 21.986}, "sites": [["Ca", "12c", 0, 0, 0.089], ["Au", "36f", 0.0187, 0.3734, 0.349], ["Al", "18e", 0.1967, 0, 0.25]]}}, "notes_on_the_results": {"notes": ["The relaxed crystal is itself among the listed phases, one from OQMD.", "No lower state came from starting with parallel spins."]}, "run_times": {"relaxation_and_ground_state": ["The learned potential PET-MAD, first guess at the structure, which DFT may not use (22 atoms): 14 s on 4 vCPUs (AMD EPYC).", "Our DFT code, r²SCAN single point, 2 runs (22 atoms): 19 s (108 k-points, light settings) and 25 s (3×3×3 k-mesh, spin-polarised) on 4 vCPUs (Intel Xeon).", "Our DFT code, r²SCAN single point, 3 runs (22 atoms): from 17 s (6×6×6 k-mesh) to 29 s (108 k-points, spin-polarised, light settings) on 16 vCPUs (Intel Xeon), summing to 65 s.", "Our DFT code, r²SCAN relaxation (22 atoms, 108 k-points, 5 steps): 18 s on 16 vCPUs (Intel Xeon).", "Our DFT code, r²SCAN single point with band energies (22 atoms, 5×5×5 k-mesh, bands at 65 k-points): 45 s on 16 vCPUs (Intel Xeon).", "Our DFT code, r²SCAN single point with density of states (22 atoms, 4×4×4 k-mesh, 8×8×8 k-mesh for the density of states): 29 s on 16 vCPUs (Intel Xeon).", "Our DFT code, r²SCAN+SOC single point with density of states (22 atoms, 4×4×4 k-mesh, 8×8×8 k-mesh for the density of states): 1.8 min on 16 vCPUs (Intel Xeon).", "Together these used 74 vCPU-minutes."]}}